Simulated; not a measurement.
{"formula": "KHg2PdF8", "space_group": "P-1", "property": "Bader charges", "method": {"name": "r²SCAN, with Bader's analysis of the density", "program": "our DFT code", "known_error": "In our tests on over 100 crystals, our DFT code's and VASP's mean charges of an element differed by 0.01 e in the median, and by about 0.3 e at most, in perchlorates, where our DFT code's match a calculation with all the electrons."}, "notes": ["A Bader charge is not an oxidation state: in a salt it's usually smaller, and in an alloy it also counts how the atoms share the space.", "Our own script averages the atoms' charges, and gives any maximum of the density on a bond between two like atoms of a non-metal or metalloid to those atoms.", "The values leave out spin–orbit coupling.", "The remaining notes are on the crystal's structure and ground state.", "r²SCAN can choose the wrong magnetic order, or give one to a crystal that really has none."], "caution": "The crystal's structure or ground state is in some doubt; see the notes after the results.", "values": {"mean_charges_e": {"K": 0.9, "Hg": 1.33, "Pd": 1.62, "F": -0.65}, "mean_basin_volumes_Å3": {"K": 18.3, "Hg": 19.8, "Pd": 12.6, "F": 14.0}}, "structure": {"cell": {"a": 4.594, "b": 5.461, "c": 7.455, "alpha": 95.16, "beta": 89.78, "gamma": 93.83}, "sites": [["K", "1a", 0, 0, 0], ["Hg", "2i", 0.4715, 0.4869, 0.7423], ["Pd", "1b", 0, 0, 0.5], ["F", "2i", 0.0725, 0.7611, 0.2917], ["F", "2i", 0.069, 0.7671, 0.6774], ["F", "2i", 0.4156, 0.2357, 0.5165], ["F", "2i", 0.4977, 0.2622, 0.0352]], "relaxed_in": "r²SCAN", "starting_structure": "a calculated one from the Alexandria database"}, "ground_state": {"method": "r²SCAN", "program": "our DFT code", "energy_above_hull_meV_per_atom": 59, "magnetic_order": "antiferromagnetic"}, "notes_on_the_results": {"notes": ["The remaining notes are on the crystal's structure and ground state.", "Without a U, the gap in r²SCAN of a compound with moments on an open d shell can be several times too narrow."]}, "run_times": {"this_property": ["Our DFT code, r²SCAN single point with Bader charges (24 atoms, 120 k-points, spin-polarised): 64 s on 16 vCPUs (Intel Xeon)."]}}